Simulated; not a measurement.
{"film": "amorphous In–Ga–Zn oxide (In:Ga:Zn = 1:1:2)", "defect": "an oxygen vacancy", "method": "Plane-wave PAW DFT in VASP 6.6.1, with the potentials In_d, Ga_d_GW, Zn, O and H, at 450 eV, in a periodic amorphous cell of about 72 metal atoms, made self-consistent at the one k-point (¼, ¼, ¼). Each run begins with a rough one in PBEsol, which in a charged cell gives a BRMIX warning, as it starts from neutral atoms. Every run is a single point at a structure that r²SCAN relaxed in our DFT code, in a cell that a learned potential had quenched. A defect's structure is a minimum from a search about one site. It needn't be the lowest there, nor its charge the stable one. The cell has one defect for about 100 O, and a uniform background cancels any charge. Its O are matched to the perfect film's by the least movement, which also names any vacant site, and a distance from the defect is from the nearest of that site and its H. The O K edge is the absorption of X-rays by one O's 1s electron, in the dipole approximation, as the mean of three polarisations. The cell is made self-consistent, without spin, with a whole 1s electron or half of one taken from that O and from the cell, in the meta-GGA r²SCAN or LAK. With that density held, the empty levels are found at four special k-points. A line's energy is its level, plus the cost in total energy of the whole hole in the same functional, plus one constant for each method, which puts crystalline ZnO's highest peak at 537.6 eV, the median of seven published spectra, which span 1.1 eV. Lines are Gaussians, 1 eV wide at half height, and there are no vibrations or excitations of a second electron. Everything is for 528 to 548 eV. The edge is where the cross-section first reaches 0.25 Mb, the mean energy is weighted by it, and a peak is a maximum that stands out by 3% of the highest. An initial-state shift is the depth of r²SCAN's 1s level with no hole, less the mean in the perfect cell. For that, the levels of the half of the atoms that lie furthest from the defect are aligned with the perfect cell's. The O is the hydroxyl's, or at a vacancy the one within 4 Å whose level the vacancy changes most, up or down. It's compared with the O at the same site of the perfect film. A film's spectrum would be the mean over all its O. In, Ga and Zn count as bonded to O within 2.65, 2.35 and 2.5 Å, and to H within 2.45, 2.2 and 2.25, and H to O within 1.3.", "film's_making": "The film is modelled by 8 cubic, periodic and stoichiometric cells of 162 atoms, with no surface and no hydrogen of their own. A learned potential cooled each from a melt, at 30 K/ps from 1,900 to 700 K, at no pressure. Most compositions were cooled more slowly, but those like this one then tend to crystallise. r²SCAN relaxed the cells to zero pressure, though a cube keeps a shear stress of about 1 GPa, and aged them: it put a vacancy (neutral, and +2) or a proton at each O, or a hydride beside each metal atom, relaxed, undid that and relaxed again, and kept any form that was over 0.04 eV lower with no O–O or metal–metal bond. A wider search can still find lower ones. A sputtered or ALD film isn't made so, and its structure may differ.", "known_errors": "At three sites in r²SCAN with a whole hole, a 3×3×3 mesh in place of the four k-points changed the cross-section by 1% on average, and moved the edge and peaks by at most 0.1 eV, though a faint peak can come or go. No larger cell was tried, and no second code has repeated a spectrum.", "lab_check": "Six measured peaks of crystalline β-Ga₂O₃, In₂O₃ and Mg(OH)₂ were compared with our nearest ones. On the scale that we had fixed beforehand, from the highest peaks of ZnO and MgO, r²SCAN's with a whole hole were 1.0 eV off on average, or 30% of the peaks' spacing, which misses our bar of 15%. That matched different peaks of MgO, so after seeing the spectra we set the scale here on ZnO alone. On it the miss is 0.5 eV (15%) with a whole hole in either functional, which is no fresh test. Half a hole does as well on the oxides, but gives no separate first peak in the hydroxide. The heights weren't checked, and we found no measured spectrum of a film like these or of a defect.", "series": "O K edges: oxygen vacancies in amorphous In–Ga–Zn oxide (In:Ga:Zn = 1:1:2)", "cell": {"name": "cell 3, site 122", "atoms_with_no_defect": "In18 Ga18 Zn36 O90", "side_Å": 12.61, "film's_density_g/cm³": 5.67}, "charge": "0", "metals_about_the_vacant_site_in_the_perfect_film": "InGaZn2", "atoms_within_4_Å_of_the_defect_or_described_below,_by_their_numbers_in_this_cell,_xyz_in_Å": "the vacant site: 0.00 0.00 0.00; Zn 62: 1.35 -0.76 0.46; In 15: -1.18 -1.47 0.06; O 72: 1.04 0.76 1.76; Zn 51: -0.84 1.24 1.69; O 154: -0.34 2.02 -1.23; Ga 31: -0.55 0.54 -2.38; O 138: -2.28 0.01 1.21; O 149: -0.90 -1.45 -2.20; O 140: 2.91 -0.34 -0.62; O 112: 1.15 0.10 -2.97; Zn 56: 1.85 2.34 1.25; O 94: -2.56 0.62 -1.90; O 73: 1.96 -2.46 1.36; O 81: -1.00 -3.04 1.59; Zn 46: 2.69 0.96 -2.13; In 2: -2.34 2.61 -0.88; O 88: -1.81 2.83 1.35; O 132: -3.24 -1.92 -0.67; Zn 54: 0.92 0.36 3.71; Ga 18: 0.58 -2.85 2.53; Zn 60: 0.94 3.51 -1.49; O 90: -1.08 0.68 3.72; Zn 55: 2.94 -2.24 -1.40", "about_this_form": ["In r²SCAN this form's highest filled level lies over the conduction edge or within 0.3 eV of it, so in a larger cell the band may take its electrons.", "The film doesn't go back once this defect is undone, so its changes include a lasting rearrangement."], "O": "atom 81", "is": "the most changed O within 4 Å", "neighbours_(and_how_many_O_each_metal_has)": "Ga at 1.85 Å (4 O), In at 2.08 Å (5 O), In at 2.19 Å (4 O)", "from_the_defect_Å": 3.57, "in_the_perfect_film": "Ga at 1.86 Å (4 O), In at 2.08 Å (5 O), In at 2.09 Å (5 O)", "moved_from_there_Å": 0.18, "initial-state_shift_in_r²SCAN_eV": -0.04, "of_which_the_change_from_the_perfect_film_eV": -0.58, "absorption_in_the_perfect_film": {"cross-section_in_Mb_at_every_0.5_eV_from_528_eV": {"r²SCAN, whole hole": "0.00 0.00 0.00 0.00 0.00 0.00 0.02 0.06 0.14 0.33 0.66 1.04 1.20 1.04 0.89 0.89 0.94 0.89 0.82 0.77 0.77 0.75 0.63 0.50 0.39 0.34 0.33 0.33 0.32 0.29 0.25 0.24 0.26 0.28 0.30 0.30 0.31 0.33 0.34 0.36 0.39", "r²SCAN, half a hole": "0.00 0.00 0.00 0.00 0.00 0.01 0.03 0.08 0.19 0.33 0.53 0.83 1.05 1.08 0.98 1.00 1.04 1.00 1.00 1.07 1.14 1.06 0.88 0.68 0.53 0.47 0.47 0.46 0.41 0.34 0.30 0.30 0.31 0.32 0.33 0.34 0.35 0.36 0.37 0.38 0.42", "LAK, whole hole": "0.00 0.00 0.00 0.00 0.00 0.00 0.02 0.06 0.14 0.35 0.69 1.06 1.21 1.06 0.92 0.90 0.91 0.85 0.78 0.73 0.73 0.70 0.59 0.48 0.38 0.33 0.32 0.32 0.31 0.29 0.25 0.23 0.25 0.27 0.29 0.29 0.30 0.33 0.34 0.36 0.39"}, "peaks_in_eV_(and_Mb)": {"r²SCAN, whole hole": "533.9 (1.21), 536.0 (0.94)", "r²SCAN, half a hole": "534.3 (1.09), 535.9 (1.04), 538.0 (1.14)", "LAK, whole hole": "533.9 (1.21)"}, "edge_eV": {"r²SCAN, whole hole": 532.33, "r²SCAN, half a hole": 532.24, "LAK, whole hole": 532.31}, "mean_energy_eV": {"r²SCAN, whole hole": 538.19, "r²SCAN, half a hole": 538.45, "LAK, whole hole": 538.13}}, "absorption_with_the_defect": {"cross-section_in_Mb_at_every_0.5_eV_from_528_eV": {"r²SCAN, whole hole": "0.00 0.00 0.00 0.00 0.00 0.03 0.10 0.20 0.35 0.49 0.72 1.01 1.12 1.00 0.84 0.75 0.73 0.79 0.85 0.84 0.70 0.54 0.46 0.45 0.47 0.46 0.40 0.35 0.31 0.30 0.34 0.36 0.36 0.34 0.31 0.28 0.30 0.34 0.37 0.38 0.38", "r²SCAN, half a hole": "0.00 0.00 0.00 0.01 0.04 0.09 0.13 0.23 0.34 0.48 0.68 0.96 1.13 1.04 0.92 0.84 0.84 0.97 1.13 1.09 0.89 0.72 0.65 0.66 0.64 0.58 0.49 0.41 0.37 0.39 0.42 0.42 0.42 0.37 0.33 0.33 0.36 0.39 0.41 0.41 0.40", "LAK, whole hole": "0.00 0.00 0.00 0.00 0.01 0.04 0.11 0.21 0.35 0.50 0.75 1.02 1.10 0.98 0.82 0.72 0.72 0.77 0.82 0.80 0.66 0.52 0.44 0.43 0.44 0.43 0.38 0.34 0.31 0.30 0.32 0.35 0.34 0.33 0.29 0.27 0.29 0.34 0.37 0.38 0.37"}, "peaks_in_eV_(and_Mb)": {"r²SCAN, whole hole": "533.9 (1.12), 537.2 (0.86), 543.5 (0.36)", "r²SCAN, half a hole": "534.0 (1.13), 537.2 (1.15), 543.7 (0.42)", "LAK, whole hole": "533.9 (1.10), 537.2 (0.82), 543.6 (0.35)"}, "edge_eV": {"r²SCAN, whole hole": 531.68, "r²SCAN, half a hole": 531.6, "LAK, whole hole": 531.64}, "mean_energy_eV": {"r²SCAN, whole hole": 538.21, "r²SCAN, half a hole": 538.35, "LAK, whole hole": 538.15}}, "change_from_the_perfect_film_eV": {"edge": {"r²SCAN, whole hole": -0.65, "r²SCAN, half a hole": -0.64, "LAK, whole hole": -0.67}, "mean energy": {"r²SCAN, whole hole": 0.01, "r²SCAN, half a hole": -0.1, "LAK, whole hole": 0.02}}, "run_times": ["r²SCAN ground state, with core levels and field gradients, in VASP, 2 runs (161 to 162 atoms): 397 to 491 s each on 16 vCPUs (AMD EPYC, Intel Xeon).", "r²SCAN single point with a core hole, and its absorption at that density, in VASP, 2 runs (161 to 162 atoms): 1,634 to 1,823 s each on 16 vCPUs (AMD EPYC, Intel Xeon).", "r²SCAN single point with half a core hole, and its absorption at that density, in VASP, 2 runs (161 to 162 atoms): 1,925 to 2,697 s each on 16 vCPUs (AMD EPYC).", "LAK single point with a core hole, and its absorption at that density, in VASP, 2 runs (161 to 162 atoms): 1,893 to 2,013 s each on 16 vCPUs (AMD EPYC, Intel Xeon).", "LAK ground state, with core levels and field gradients, in VASP, 2 runs (161 to 162 atoms): 844 to 1,077 s each on 16 vCPUs (AMD EPYC)."]}